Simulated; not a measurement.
{"material": "amorphous SiO₂/largely crystalline HfO₂ with an oxide layer of 75% U and 25% Te", "family": "dipole layers between amorphous silica and largely crystalline hafnia", "design": {"dopant": "Te", "codopant": "U", "share": 75}, "added_cations_1e14_per_cm2": {"Te": 1.81, "U": 5.44}, "method": "Learned potentials made this structure. NEP89 quenched the two films, and PET-MAD relaxed them, and then, with every mass set to 25 u, melted the middle of the stack at 5000 K, held it at 3200 K for 4.5 ps, cooled it to 1400 K in 9 ps and then to 100 K, and relaxed it. r²SCAN at 500 eV (PAW, Γ point, dipole correction) then relaxed it for up to 12 steps, towards 0.12 eV/Å. Atoms tagged 0 stayed where the potentials put them, and those tagged 2 moved as one body. The undoped stacks' and crystalline oxides' values were calculated beforehand in the DFT code, with the same PAW files. A threshold shift is the vacuum step of a blank, which is the same stack with a layer of HfO₂, less this stack's.", "check_against_measurements": "This method missed its check: for six elements, differences between mean shifts were 0.32 V off, where 0.25 was allowed and predicting no change gives 0.44. That supports a large change's direction, and not its size. The other quantities are unchecked. No measured shift was compared for Te. No measured shift was compared for U.", "limits": "There is no silicon channel, gate metal or fixed charge, and the layer was put at the interface by hand. The potentials have no explicit long-range electrostatics. PET-MAD's energies favour large dipoles more than r²SCAN's do, so it probably exaggerates differences between layers. The slab's free faces can set its gap. The melt's height is fixed by an assumed volume for each oxide, which the added thickness mostly repeats.", "note": "This is one small glass. Its step scatters from glass to glass by 0.6 to 1.2 V, depending on the layer, so only the mean of many is a prediction. A state's shares are as the DFT code divides it among the atoms, and another division would give other shares.", "zero_of_the_shifts": "The blank only adds HfO₂ to HfO₂, which should shift nothing, yet its vacuum step lies 0.26 ± 0.05 V from that of the stack with no layer, for an unknown cause. So the zero of these shifts is unsure by about that much, and those from the blank were mostly more negative than the measured ones.", "threshold_shift_of_all_cells_V": {"mean": -0.305, "standard_error": 0.071, "cells": 121, "mean_from_the_stack_with_no_layer": -0.029}, "r2SCAN": {"vacuum_step_hafnia_less_silica_eV": -1.418, "slab_gap_eV": 1.848, "highest_filled_state_shares": {"Si": 0.0, "O": 0.87, "Hf": 0.02, "Te": 0.0, "U": 0.1}, "lowest_empty_state_shares": {"Si": 0.0, "O": 0.14, "Hf": 0.01, "Te": 0.0, "U": 0.85}, "threshold_shift_V": 0.797, "largest_force_left_eV_per_angstrom": 0.067, "dopants": {"Te": {"effective_coordination_number": 3.2, "oxygen_bond_angstrom": 1.914, "share_of_its_oxygens_on_Si": 0.43, "share_of_its_oxygens_on_Hf": 0.29}, "U": {"effective_coordination_number": 4.42, "oxygen_bond_angstrom": 1.994, "share_of_its_oxygens_on_Si": 0.11, "share_of_its_oxygens_on_Hf": 0.63}}, "Si_O_Si_bridges": 43, "oxygens_on_one_Si": 10, "O_O_bonds": 0}, "structure_from_the_learned_potentials": {"cell_angstrom": [10.5, 10.5, 31.0], "elements": "Si O O Si Si O O O O Si O O O Si O Si O Si O O O O Si O Si Si Si Si O O Si O O O Si Si Si Si O O O O Si O O O Si O O O O O O O O Si O O O O O O O O O Si O Si O Si O Si O O O Hf O O Hf O Hf Hf Hf O O Hf Hf O Hf O O O Hf O Hf O O O O O Hf Hf O O Hf O Hf O O O O O O Hf Hf O O Hf O O O O O Hf O Hf O O O Hf O Hf O O O Hf Hf O O Hf O O O O O Te O U O O O O O O O U O O U O O O O O U O O O O Te O U U O", "tags": "011110101110101011011100011100110011010010000101001111111101111000100001212211212121211222211211112122212211112111122122121122222212211212112121111111111111111111111111111111", "positions_angstrom": [[6.169, 8.598, 8.762], [6.709, 7.44, 16.674], [9.812, 3.146, 10.045], [6.383, 4.643, 11.59], [5.856, 9.24, 14.075], [3.147, 6.063, 7.003], [6.472, 8.71, 12.664], [7.966, 6.501, 6.26], [5.605, 8.136, 10.207], [5.397, 6.898, 15.85], [9.862, 2.539, 14.946], [3.481, 0.656, 8.423], [9.146, 5.98, 21.75], [1.668, 5.991, 7.693], [5.953, 6.176, 11.87], [1.436, 3.488, 6.394], [9.848, 3.961, 12.674], [3.087, 2.81, 13.742], [7.749, 8.847, 8.953], [8.741, 3.499, 17.411], [4.985, 1.332, 10.426], [2.863, 6.159, 14.238], [9.06, 3.06, 6.74], [9.16, 4.525, 7.384], [2.323, 1.757, 8.61], [9.512, 4.327, 11.112], [5.782, 4.084, 14.51], [0.831, 6.943, 10.449], [2.502, 4.258, 5.381], [5.231, 5.897, 5.603], [8.841, 7.889, 9.662], [6.279, 3.862, 12.997], [0.892, 1.212, 9.132], [1.892, 6.64, 9.173], [6.509, 7.634, 11.474], [3.164, 10.305, 14.248], [6.396, 6.218, 6.747], [1.089, 8.442, 13.087], [6.425, 4.864, 7.684], [9.197, 1.808, 7.773], [0.186, 0.12, 15.913], [5.918, 7.503, 7.602], [6.14, 3.351, 7.107], [2.119, 2.193, 7.058], [5.834, 2.175, 8.177], [2.993, 2.861, 9.639], [3.899, 4.96, 6.03], [4.187, 3.666, 14.626], [10.445, 3.09, 5.799], [4.702, 3.563, 6.358], [2.299, 9.519, 13.137], [3.549, 2.755, 12.214], [10.441, 5.595, 10.718], [1.714, 3.652, 14.006], [0.488, 1.435, 12.395], [4.199, 2.739, 10.742], [4.082, 6.415, 16.642], [9.154, 0.614, 10.26], [7.493, 2.953, 6.225], [7.899, 4.557, 11.025], [6.104, 4.61, 17.948], [10.374, 8.236, 10.078], [10.181, 9.196, 12.654], [9.209, 6.753, 8.591], [0.376, 6.528, 6.772], [5.028, 0.92, 8.841], [9.089, 8.346, 15.944], [9.854, 1.72, 9.255], [5.696, 10.062, 8.341], [9.309, 6.097, 7.142], [1.32, 4.409, 7.754], [0.08, 3.758, 14.096], [7.351, 9.919, 23.802], [5.029, 8.025, 14.763], [2.097, 2.184, 25.567], [5.601, 3.555, 24.092], [2.663, 1.836, 17.38], [5.974, 5.621, 15.008], [3.853, 6.138, 25.195], [7.461, 5.629, 19.952], [2.101, 3.554, 24.094], [7.342, 7.093, 21.461], [9.1, 8.805, 24.094], [5.563, 5.968, 21.478], [5.604, 4.993, 25.618], [9.146, 9.744, 20.187], [0.367, 1.846, 21.503], [7.349, 7.393, 23.61], [0.353, 6.14, 25.195], [0.348, 7.392, 23.61], [9.101, 7.435, 25.568], [2.085, 8.499, 21.982], [0.357, 7.151, 21.522], [5.602, 10.243, 25.617], [6.753, 2.662, 17.316], [7.64, 3.135, 19.964], [2.042, 3.273, 21.947], [3.481, 3.213, 19.934], [2.098, 7.433, 25.57], [0.333, 3.219, 19.916], [2.1, 8.804, 24.096], [7.352, 6.14, 25.194], [3.846, 7.392, 23.611], [7.303, 8.412, 19.968], [0.351, 0.891, 25.192], [0.351, 9.918, 23.804], [2.057, 9.733, 20.261], [3.864, 8.491, 20.076], [2.905, 9.745, 15.747], [2.788, 1.376, 14.347], [0.347, 2.142, 23.608], [5.565, 3.299, 21.755], [1.248, 7.295, 17.149], [7.577, 9.373, 16.943], [7.382, 1.772, 21.461], [9.101, 10.243, 25.618], [3.844, 2.142, 23.608], [5.647, 9.712, 20.248], [0.352, 4.669, 23.805], [2.102, 10.242, 25.618], [0.349, 0.465, 19.992], [5.598, 2.185, 25.563], [2.122, 9.772, 18.185], [3.815, 1.847, 21.474], [2.104, 4.992, 25.619], [3.851, 0.891, 25.193], [9.098, 2.185, 25.564], [3.851, 4.668, 23.804], [5.598, 7.434, 25.566], [9.101, 3.556, 24.092], [9.108, 0.751, 21.754], [7.352, 0.891, 25.191], [3.85, 9.918, 23.804], [9.098, 8.51, 21.92], [2.091, 5.978, 21.636], [5.6, 8.806, 24.093], [3.854, 7.098, 21.471], [7.346, 2.144, 23.607], [5.63, 8.484, 21.964], [9.127, 4.519, 20.334], [9.102, 4.993, 25.618], [5.31, 1.432, 16.52], [7.352, 4.67, 23.802], [3.722, 5.682, 19.738], [5.273, 3.959, 10.616], [9.491, 0.457, 12.24], [0.04, 5.067, 15.083], [0.705, 8.994, 16.623], [5.568, 0.727, 21.7], [8.146, 1.076, 16.874], [5.516, 2.432, 18.944], [0.891, 7.876, 14.598], [9.17, 3.298, 21.968], [9.227, 9.502, 18.138], [6.776, 3.295, 15.449], [2.009, 4.556, 19.942], [1.917, 4.719, 17.406], [0.338, 5.726, 19.841], [2.273, 5.622, 15.814], [2.139, 0.724, 21.743], [0.401, 8.443, 20.029], [7.385, 0.391, 19.946], [8.353, 6.47, 13.984], [6.959, 9.812, 15.083], [5.691, 4.332, 19.83], [9.1, 6.101, 17.43], [8.056, 7.436, 11.008], [1.465, 7.362, 11.891], [3.834, 0.482, 19.85], [9.821, 2.062, 16.842], [5.583, 9.774, 18.022], [8.666, 6.267, 15.779], [3.898, 0.499, 17.538], [4.712, 10.335, 13.763]]}, "structure_after_r2SCAN": {"cell_angstrom": [10.5, 10.5, 31.0], "elements": "Si O O Si Si O O O O Si O O O Si O Si O Si O O O O Si O Si Si Si Si O O Si O O O Si Si Si Si O O O O Si O O O Si O O O O O O O O Si O O O O O O O O O Si O Si O Si O Si O O O Hf O O Hf O Hf Hf Hf O O Hf Hf O Hf O O O Hf O Hf O O O O O Hf Hf O O Hf O Hf O O O O O O Hf Hf O O Hf O O O O O Hf O Hf O O O Hf O Hf O O O Hf Hf O O Hf O O O O O Te O U O O O O O O O U O O U O O O O O U O O O O Te O U U O", "tags": "011110101110101011011100011100110011010010000101001111111101111000100001212211212121211222211211112122212211112111122122121122222212211212112121111111111111111111111111111111", "positions_angstrom": [[6.169, 8.598, 8.762], [6.705, 7.122, 16.638], [9.844, 3.156, 10.025], [6.398, 4.58, 11.555], [5.927, 9.15, 14.037], [3.147, 6.063, 7.003], [6.515, 8.586, 12.651], [7.966, 6.501, 6.26], [5.615, 8.097, 10.196], [5.341, 6.786, 15.788], [9.873, 2.368, 14.784], [3.481, 0.656, 8.423], [9.16, 5.577, 21.348], [1.668, 5.991, 7.693], [5.977, 6.105, 11.852], [1.436, 3.488, 6.394], [9.888, 4.0, 12.655], [3.088, 2.748, 13.639], [7.749, 8.847, 8.953], [8.836, 3.333, 17.208], [4.977, 1.338, 10.421], [2.73, 6.145, 14.314], [9.06, 3.06, 6.74], [9.16, 4.525, 7.384], [2.323, 1.757, 8.61], [9.535, 4.334, 11.09], [5.745, 4.015, 14.435], [0.817, 6.953, 10.389], [2.502, 4.258, 5.381], [5.231, 5.897, 5.603], [8.844, 7.892, 9.646], [6.231, 3.735, 12.928], [0.892, 1.212, 9.132], [1.892, 6.64, 9.173], [6.529, 7.552, 11.435], [3.26, 10.251, 14.052], [6.396, 6.218, 6.747], [1.154, 8.571, 12.842], [6.425, 4.864, 7.684], [9.197, 1.808, 7.773], [0.052, -0.086, 15.693], [5.918, 7.503, 7.602], [6.14, 3.351, 7.107], [2.119, 2.193, 7.058], [5.834, 2.175, 8.177], [3.006, 2.89, 9.586], [3.899, 4.96, 6.03], [4.165, 3.524, 14.612], [10.445, 3.09, 5.799], [4.702, 3.563, 6.358], [2.456, 9.524, 12.866], [3.551, 2.845, 12.128], [10.429, 5.618, 10.692], [1.733, 3.583, 13.958], [0.538, 1.556, 12.278], [4.217, 2.77, 10.672], [4.055, 6.343, 16.656], [9.135, 0.644, 10.27], [7.493, 2.953, 6.225], [7.918, 4.509, 11.019], [6.0, 4.308, 17.773], [10.38, 8.255, 10.013], [10.291, 9.352, 12.366], [9.209, 6.753, 8.591], [0.376, 6.528, 6.772], [5.028, 0.92, 8.841], [9.101, 7.811, 15.917], [9.854, 1.72, 9.255], [5.696, 10.062, 8.341], [9.309, 6.097, 7.142], [1.32, 4.409, 7.754], [0.097, 3.661, 14.049], [7.363, 9.496, 23.49], [5.047, 8.037, 14.824], [2.11, 1.76, 25.256], [5.614, 3.132, 23.781], [2.757, 1.573, 17.186], [5.67, 5.572, 14.785], [3.865, 5.715, 24.884], [7.374, 5.195, 19.734], [2.113, 3.13, 23.783], [7.359, 6.698, 21.162], [9.112, 8.382, 23.783], [5.555, 5.567, 21.267], [5.616, 4.57, 25.307], [9.176, 9.369, 19.934], [0.355, 1.454, 21.2], [7.362, 6.97, 23.299], [0.365, 5.717, 24.884], [0.36, 6.969, 23.299], [9.113, 7.011, 25.257], [2.114, 8.086, 21.662], [0.358, 6.752, 21.213], [5.615, 9.82, 25.306], [6.794, 2.359, 17.163], [7.638, 2.72, 19.531], [2.025, 2.88, 21.637], [3.539, 2.834, 19.717], [2.11, 7.01, 25.259], [0.349, 2.824, 19.605], [2.112, 8.381, 23.785], [7.365, 5.716, 24.883], [3.858, 6.969, 23.3], [7.338, 8.013, 19.642], [0.363, 0.467, 24.881], [0.363, 9.494, 23.493], [2.072, 9.344, 19.954], [3.889, 8.102, 19.756], [2.936, 9.658, 15.525], [2.807, 1.29, 14.158], [0.359, 1.718, 23.297], [5.612, 2.881, 21.494], [1.196, 6.97, 16.826], [7.636, 9.015, 16.801], [7.416, 1.404, 21.129], [9.113, 9.82, 25.307], [3.857, 1.718, 23.298], [5.672, 9.32, 19.952], [0.365, 4.246, 23.494], [2.114, 9.819, 25.307], [0.369, 0.087, 19.718], [5.61, 1.762, 25.252], [2.11, 9.446, 17.888], [3.851, 1.4, 21.197], [2.116, 4.568, 25.308], [3.864, 0.468, 24.882], [9.11, 1.762, 25.253], [3.864, 4.245, 23.493], [5.611, 7.011, 25.255], [9.114, 3.132, 23.781], [9.117, 0.344, 21.475], [7.364, 0.468, 24.88], [3.862, 9.494, 23.493], [9.108, 8.088, 21.625], [2.104, 5.565, 21.389], [5.613, 8.382, 23.782], [3.863, 6.731, 21.175], [7.359, 1.721, 23.296], [5.649, 8.077, 21.645], [9.119, 4.146, 19.882], [9.114, 4.57, 25.307], [5.391, 1.209, 16.241], [7.364, 4.247, 23.491], [3.751, 5.299, 19.526], [5.314, 3.952, 10.519], [9.538, 0.589, 12.209], [0.102, 4.827, 15.214], [0.665, 8.742, 16.363], [5.602, 0.322, 21.402], [8.228, 0.885, 16.736], [5.474, 2.009, 18.672], [0.862, 8.085, 14.353], [9.132, 2.905, 21.583], [9.323, 9.271, 17.89], [6.802, 3.359, 15.431], [2.03, 4.143, 19.759], [2.065, 4.334, 17.385], [0.424, 5.326, 19.572], [2.376, 5.311, 15.821], [2.153, 0.33, 21.448], [0.412, 8.056, 19.734], [7.415, 0.002, 19.652], [8.257, 5.653, 14.363], [7.122, 9.621, 14.997], [5.624, 3.978, 19.633], [9.05, 5.817, 17.834], [8.08, 7.386, 10.98], [1.506, 7.387, 11.784], [3.85, 0.086, 19.573], [9.903, 1.803, 16.641], [5.632, 9.488, 17.762], [8.608, 5.687, 16.095], [3.984, 0.242, 17.295], [4.841, 10.294, 13.687]]}, "run_times": ["melt and quench of 2 cells with the learned potential PET-MAD, 64 runs (174 atoms): 2,227 to 6,177 s each on 4 vCPUs (AMD EPYC, Intel Xeon).", "r²SCAN relaxation, 127 runs (174 atoms): 573 to 6,241 s each on 16 vCPUs (AMD EPYC, Intel Xeon).", "HSE06 single point, 4 runs (174 atoms): 844 to 1,177 s each on 16 vCPUs (AMD EPYC)."]}